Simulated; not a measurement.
{"formula": "Cs3Pb2I7", "space_group": "I4/mmm", "property": "Bader charges", "method": {"name": "r²SCAN+rVV10, with Bader's analysis of the density", "program": "our DFT code", "known_error": "In our tests on over 100 crystals, our DFT code's and VASP's mean charges of an element differed by 0.01 e in the median, and by about 0.3 e at most, in perchlorates, where our DFT code's match a calculation with all the electrons."}, "notes": ["Sites are numbered by element in the order of the structure's list, and are given only where an element's atoms differ by 0.05 e or more.", "A Bader charge is not an oxidation state: in a salt it's usually smaller, and in an alloy it also counts how the atoms share the space.", "Our own script averages the atoms' charges, and gives any maximum of the density on a bond between two like atoms of a non-metal or metalloid to those atoms.", "The values leave out spin–orbit coupling.", "The remaining notes are on the crystal's structure and ground state.", "Without spin–orbit coupling, the gap in r²SCAN+rVV10 of a compound of Pb, Bi or Po can be far wider than the real one, as it is in PbTe and Bi₂Te₃.", "With spin–orbit coupling a gap in r²SCAN+rVV10 is usually too narrow, so it needn't be nearer the real one than the gap without."], "values": {"mean_charges_e": {"Cs": 0.86, "Pb": 0.99, "I": -0.65}, "charges_of_unlike_sites_e": {"I1": -0.65, "I2": -0.7, "I3": -0.63}, "mean_basin_volumes_Å3": {"Cs": 44.8, "Pb": 25.3, "I": 56.4}}, "structure": {"cell": {"a": 6.249, "c": 31.287}, "sites": [["Cs", "2a", 0, 0, 0], ["Cs", "4e", 0, 0, 0.1769], ["Pb", "4e", 0, 0, 0.3971], ["I", "2b", 0, 0, 0.5], ["I", "4e", 0, 0, 0.2973], ["I", "8g", 0, 0.5, 0.095]], "relaxed_in": "r²SCAN+rVV10", "starting_structure": "a calculated one from the Alexandria database"}, "ground_state": {"method": "r²SCAN+rVV10", "program": "our DFT code", "energy_above_hull_meV_per_atom": 49, "magnetic_order": "none"}, "notes_on_the_results": {"notes": ["The basins leave out 5% of the cell, where the density is under 0.001 electrons per bohr³."]}, "run_times": {"this_property": ["Our DFT code, r²SCAN+rVV10 single point with Bader charges (12 atoms, 72 k-points): 29 s on 4 vCPUs (Intel Xeon)."]}}